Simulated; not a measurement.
{"formula": "CsBiCuBr6", "space_group": "P1", "property": "orbital make-up of the electronic states", "method": {"name": "r²SCAN+U+rVV10 (U = 3 eV on Cu), with Löwdin's projections of the states", "program": "our DFT code", "known_error": "In our tests on eleven compounds of Cr to Ni, VASP's U, which acts on other orbitals than our DFT code's, gave the d states 1 to 9 points more of the valence edge, in one made the lowest empty state another band's, and moved the d states' centre up by up to 0.4 eV and the anion's p down by up to 0.6 in the five where those were compared, while another choice of orbitals often changes a share by 10 to 60% of itself."}, "notes": ["Our DFT code projects the states on free atoms' orbitals, made orthogonal by Löwdin's method, and our own script averages over energy, so counts and shares are approximate.", "A shell's centre is the mean energy of the middle 80% of its filled states, over all its element's atoms, and its marks are the means around their 10% and 90% points. Its count includes its share of the bonds, so a formally empty shell has one too.", "Energies are from the valence-band top, and states are counted down to −12 eV, or −17 for Cs 5p, Bi 6s, Bi 6p and Br 4p. A shell may have gaps between its marks, so its centre is a mean and needn't be a level. Weight in a distant band can pull a mark far out, and the centre too.", "The U lowers the filled states of the shell that it acts on and raises the empty ones, so these figures depend on its size.", "The shares of the highest filled and the lowest empty state are means over any states that are degenerate with them. Those within 0.3 eV can differ, since a flatter band nearby can outweigh that state.", "The rest of the states lies in shells that aren't named, such as most elements' outer s, or in no orbital, as between the atoms. Most metals' empty p shells aren't projected on, so their neighbours' counts and shares take in part of that weight.", "The empty d shell of Cs isn't projected on, so the other atoms' shares take in part of that weight.", "These states are calculated without spin–orbit coupling, which would split Bi 6p, Br 4p and Cs 5p.", "The remaining notes are on the crystal's structure and ground state.", "In our tests on five chlorides and bromides, the gap in r²SCAN with a U was up to 1.5 eV too narrow.", "r²SCAN+U+rVV10 can choose the wrong magnetic order, or give one to a crystal that really has none.", "Where Cu is beyond divalent, the gap and the moments can be false: r²SCAN with a U gave both to LaCuO₃, whose films are paramagnetic metals (Wang et al., arXiv:2504.07369, 2025)."], "caution": "The crystal's structure or ground state is in some doubt; see the notes after the results.", "structure": {"cell": {"a": 6.736, "b": 6.687, "c": 7.001, "alpha": 94.72, "beta": 102.29, "gamma": 101.24}, "sites": [["Cs", "1a", 0, 0, 0], ["Bi", "1a", 0.4716, 0.5595, 0.5496], ["Cu", "1a", 0.879, 0.2826, 0.4308], ["Br", "1a", 0.0769, 0.566, 0.2955], ["Br", "1a", 0.2098, 0.1808, 0.5798], ["Br", "1a", 0.4268, 0.7663, 0.883], ["Br", "1a", 0.5645, 0.3222, 0.2053], ["Br", "1a", 0.7118, 0.9174, 0.4356], ["Br", "1a", 0.8301, 0.4479, 0.7614]], "relaxed_in": "r²SCAN+U+rVV10 (U = 3 eV on Cu)", "starting_structure": "a calculated one from the Alexandria database"}, "values": {"filled_shells": {"Cs 5p": {"electrons_per_atom": 6.0, "centre_eV": -7.02, "lower_mark_eV": -7.1, "upper_mark_eV": -7.0}, "Bi 6s": {"electrons_per_atom": 2.0, "centre_eV": -9.5, "lower_mark_eV": -12.9, "upper_mark_eV": -2.8}, "Bi 6p": {"electrons_per_atom": 2.0, "centre_eV": null, "lower_mark_eV": null, "upper_mark_eV": -1.9}, "Cu 3d": {"electrons_per_atom": 9.5, "centre_eV": -3.45, "lower_mark_eV": -4.6, "upper_mark_eV": -1.7}, "Br 4p": {"electrons_per_atom": 5.4, "centre_eV": -1.69, "lower_mark_eV": -3.8, "upper_mark_eV": -0.4}}, "shares_within_0.3_eV_of_the_valence_band_top_percent": {"Br 4p": 87, "Bi 6s": 7, "Cu 3d": 5, "the rest": 1}, "shares_within_0.3_eV_of_the_conduction_band_bottom_percent": {"Br 4p": 54, "Cu 3d": 41, "Bi 6p": 2, "Bi 6s": 1, "the rest": 2}, "shares_of_the_highest_filled_state_percent": {"Br 4p": 86, "Bi 6s": 10, "Cu 3d": 4, "the rest": 1}, "shares_of_the_lowest_empty_state_percent": {"Br 4p": 52, "Cu 3d": 42, "Bi 6p": 3, "Bi 6s": 1, "the rest": 3}, "other_spins_edge_below_the_valence_band_top_eV": 0.03, "other_spins_edge_above_the_conduction_band_bottom_eV": 2.67, "top_and_bottom_have_opposite_spins": true}, "ground_state": {"method": "r²SCAN+U+rVV10", "program": "our DFT code", "energy_above_hull_meV_per_atom": 53, "magnetic_order": "ferromagnetic", "kind_of_order_is_decided_in_this_method": false}, "notes_on_the_results": {"notes": ["Part of Bi 6p lies far down, among the s bands, which pull its lower mark down to −13.0 eV, and can pull its centre too, which comes out at −4.14 eV, so neither is given as a value.", "The highest energy at which Cs 5p holds most of the states is −6.94 eV, and the next band begins 1.90 eV above that.", "The remaining notes are on the crystal's structure and ground state.", "The crystal's relaxation moved far from the starting structure.", "The magnetic order is undecided, since the lowest states are too close to rank with confidence.", "The gap depends on the order: in r²SCAN+U+rVV10 and on the same k-points, another state, with opposed spins and no net moment, has a gap that is 0.07 eV wider.", "The electrons with a U may settle in several states, and this is the lowest that a search found in this cell."]}, "run_times": {"this_property": ["Our DFT code, r²SCAN+U+rVV10 single point with density of states (9 atoms, 5×5×5 k-mesh, 648-point k-mesh for the density of states, spin-polarised): 1.8 min on 16 vCPUs (AMD EPYC)."]}}